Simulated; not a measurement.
{"formula": "CsTlWCl6", "space_group": "P312", "property": "magnetic ordering temperature, exchange couplings and magnons", "method": {"name": "r²SCAN+U+rVV10 (U = 3 eV on W) fit to collinear orders' energies, with a classical Monte Carlo", "program": "The DFT code and UppASD 6.0.2", "known_error": "On oxides and fluorides with a U it was mostly too low, and came within a quarter of the measured ordering temperature for 7 of 9 in our first test but only 1 of 11 in a second, where it gave 0.1 to 2 times the measured one, and it was far too high for a ferromagnetic iodide."}, "notes": ["These values belong to the calculated collinear order, which may well not be the real one, and another order would have others.", "The couplings are from the energies of collinear orders, with the relaxed crystal held. 10 runs were made, in cells of up to 36 atoms. The k-meshes have 9 to 18 points.", "The magnons are from linear spin-wave theory without anisotropy.", "The Curie–Weiss temperature is much rougher than an ordering temperature, and can have the wrong sign where couplings compete.", "A coupling's neighbours are the number of such pairs that an atom of its first site has, on average.", "With the same couplings, quantum spins S would have mean-field and Curie–Weiss temperatures (S + 1)/S times as large as these classical ones.", "With a U the couplings and magnons may still be too strong. Classical spins order too low, which can hide that in the temperature.", "The values leave out spin–orbit coupling.", "The remaining notes are on the crystal's structure and ground state.", "The magnetic orders were compared without spin–orbit coupling, which is strong on W, and can change which is lowest.", "r²SCAN+U+rVV10 can choose the wrong magnetic order, or give one to a crystal that really has none."], "caution": "Some of these results are doubtful; see the notes after them.", "structure": {"cell": {"a": 7.571, "c": 6.443}, "sites": [["Cs", "1a", 0, 0, 0], ["Tl", "1d", "1/3", "2/3", 0.5], ["W", "1f", "2/3", "1/3", 0.5], ["Cl", "6l", 0.4115, 0.0728, 0.7168]], "relaxed_in": "r²SCAN+U+rVV10 (U = 3 eV on W)", "starting_structure": "a calculated one from the Alexandria database"}, "values": {"neel_temperature_K": 3.5, "mean_field_temperature_K": 4.6, "curie_weiss_temperature_K": 2.1, "model_keeps_the_order": true, "magnon_bandwidth_meV": 1.6, "fastest_magnon_speed_km_per_s": 0.44, "slowest_magnon_speed_km_per_s": 0.32, "mean_spins_with_what_they_induce_μB": {"W": 2.0}, "chief_couplings": [{"pair": "W–W", "distance_Å": 6.44, "neighbours": 2, "spins": "opposed", "J_meV": -0.17}, {"pair": "W–W", "distance_Å": 7.57, "neighbours": 6, "spins": "parallel", "J_meV": 0.14}]}, "ground_state": {"method": "r²SCAN+U+rVV10", "program": "dft", "energy_above_hull_meV_per_atom": 116, "magnetic_order": "antiferromagnetic", "kind_of_order_is_decided_in_this_method": false}, "notes_on_the_results": {"notes": ["They are fitted to E = −Σ J e·e over pairs of unit vectors, so a positive J favours parallel spins. There are 2 couplings, out to 7.6 Å, which take in those of longer bonds. The fit misses the energies by 0.03 meV per spin, where those energies span 0.91 meV per spin. So large a misfit could hide weak couplings that matter, so the results are rough.", "All of one atom's couplings add up to: W +1.20 meV. In such a sum each counts as positive where it favours this order. In the model, parallel spins lie 0.33 meV per spin above this order, with the structure held.", "In the model this order is stable against every small turn, so no spiral, canting or other order lies lower.", "The remaining notes are on the crystal's structure and ground state.", "The magnetic order is undecided, since the lowest states are too close to rank with confidence.", "The gap depends on the order: in r²SCAN+U+rVV10 and on the same k-points, another state, with a net moment of 2.0 μB per formula unit, has a gap that is 0.15 eV narrower.", "The gap in r²SCAN+U+rVV10 may be too narrow, but a U on Mo or W can also open a gap in a crystal that is really a metal."]}, "run_times": {"this_property": ["r²SCAN+U+rVV10 single point, 2 runs (18 atoms, 18 k-points, spin-polarised): 28 to 38 s each on 4 vCPUs (Intel Xeon).", "r²SCAN+U+rVV10 single point, 8 runs (spin-polarised): from 14 s (18 atoms, 18 k-points) to 43 s (36 atoms, 9 k-points) on 16 vCPUs, summing to 3.4 min.", "UppASD, classical Heisenberg Monte Carlo temperature scan with the model's ground state and spin waves (2 spins and 8 couplings per cell, supercells of some thousands of spins): 22 s on 16 vCPUs (AMD EPYC).", "Together these used 64 vCPU-minutes."]}}